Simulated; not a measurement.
{"formula": "TaAgAu2", "space_group": "R3m", "property": "relaxed structure and formation energy", "method": {"name": "r²SCAN", "program": "our DFT code", "known_error": "On alloys and other crystals with few anions or none in our tests, it missed measured formation enthalpies by 0.05 eV per atom and volumes by 1.5% on average. Its competing phases and elements may have used any of our builds. Put on one zero, their energies agreed within 0.13 meV per atom in nine of ten, but about one magnetic run in fifty ended in another state."}, "notes": ["A learned potential took the relaxation's first steps, and DFT finished it. No distortion of lower symmetry was looked for, except any that an order of spins or orbitals brings, so the crystal may be unstable against one.", "The values with spin–orbit coupling rest on a further run, with no atom moved. All the others leave it out. In our tests on six compounds, our DFT code and VASP differed by 0.01 eV per atom on average in the coupling's effect on the formation energy.", "The hull is built from a list of measured and predicted phases of these elements, in the same method. Most of those were relaxed by a learned potential and then loosely by DFT, which in a few left the potential's cell as it was.", "In our tests the cohesive energies of 22 transition metals missed by 0.4 eV per atom on average, and a compound carries its elements' errors in proportion.", "The states at the Fermi level are averaged over about 0.1 eV.", "A label such as Au1 counts that element's sites, in the structure's order.", "The formation energy is relative to bcc Ta, fcc Ag and fcc Au.", "Our list of phases has no other structure of this formula, so none was compared."], "values": {"formation_energy_eV_per_atom": -0.004, "energy_above_hull_meV_per_atom": 110, "cohesive_energy_eV_per_atom": 4.42, "band_gap_eV": 0.0, "states_at_fermi_level_per_eV_per_atom": 0.42, "unenhanced_sommerfeld_coefficient_mJ_per_K2_per_mol_of_atoms": 1.0, "density_g_per_cm3": 16.14, "volume_Å3_per_atom": 17.56, "magnetic_order": "none", "formation_energy_with_spin_orbit_eV_per_atom": -0.016, "band_gap_with_spin_orbit_eV": 0.0, "states_at_fermi_level_with_spin_orbit_per_eV_per_atom": 0.43, "dimensions_of_bonding": 3, "is_polar": true, "nearest_neighbours_Å": {"Ta–Au": 2.85, "Ag–Au": 2.93}, "neighbours": {"Ta": "6 Au at 2.85 Å and 6 Ta at 2.94 Å [anticuboctahedron]", "Ag": "6 Au (3 at 2.93 and 3 at 2.94 Å) and 6 Ag at 2.94 Å [cuboctahedron]", "Au1": "3 Ta at 2.85 Å, 3 Ag at 2.93 Å and 6 Au at 2.94 Å [cuboctahedron]", "Au2": "3 Ta at 2.85 Å, 3 Ag at 2.94 Å and 6 Au at 2.94 Å [anticuboctahedron]"}, "lowest_mixture_of_other_formulas": [{"formula": "Ag2Au3", "space_group": "P4/m", "share_of_atoms": 0.417, "formation_energy_eV_per_atom": -0.071, "structure_is_from": "OQMD"}, {"formula": "Ta3Au2", "space_group": "I4/mmm", "share_of_atoms": 0.417, "formation_energy_eV_per_atom": -0.172, "structure_is_by_analogy": true}, {"formula": "AgAu", "space_group": "P4/mmm", "share_of_atoms": 0.167, "formation_energy_eV_per_atom": -0.079, "structure_is_by_analogy": true}], "energy_above_that_mixture_meV_per_atom": 110}, "structure": {"cell": {"a": 2.944, "c": 28.081}, "sites": [["Ta", "3a", 0, 0, 0], ["Ag", "3a", 0, 0, 0.167], ["Au", "3a", 0, 0, 0.5852], ["Au", "3a", 0, 0, 0.7482]], "relaxed_in": "r²SCAN", "before_relaxation": {"source": "a calculated one from the Alexandria database", "space_group": "R3m", "cell": {"a": 2.962, "c": 28.4}, "sites": [["Ta", "3a", 0, 0, 0], ["Ag", "3a", 0, 0, 0.167], ["Au", "3a", 0, 0, 0.5855], ["Au", "3a", 0, 0, 0.748]]}}, "notes_on_the_results": {"notes": ["No lower state came from starting with parallel or opposed spins."]}, "run_times": {"relaxation_and_ground_state": ["The learned potential PET-MAD, first guess at the structure, which DFT may not use (4 atoms): 10 s on 4 vCPUs (AMD EPYC).", "Our DFT code, r²SCAN single point, 9 runs: from 6 s (4 atoms, 128 k-points, spin-polarised) to 29 s (8 atoms, 216 k-points, spin-polarised, light settings) on 4 vCPUs (Intel Xeon), summing to 2.1 min.", "Our DFT code, r²SCAN single point (8 atoms, 392 k-points, spin-polarised, light settings): 16 s on 16 vCPUs (Intel Xeon).", "Our DFT code, r²SCAN relaxation (4 atoms, 675 k-points, 5 steps): 15 s on 4 vCPUs (Intel Xeon).", "Our DFT code, r²SCAN relaxation (4 atoms, 3,456 k-points, 6 steps): 20 s on 16 vCPUs (Intel Xeon).", "Our DFT code, r²SCAN single point with band energies (4 atoms, 784 k-points, bands at 338 k-points): 25 s on 4 vCPUs (Intel Xeon).", "Our DFT code, r²SCAN single point with density of states (4 atoms, 2,000 k-points): 20 s on 4 vCPUs (Intel Xeon).", "Our DFT code, r²SCAN+SOC single point with density of states (4 atoms, 2,000 k-points): 25 s on 16 vCPUs (Intel Xeon).", "Together these used 29 vCPU-minutes."]}}